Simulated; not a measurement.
{"formula": "C4H14F4N2O2V", "space_group": "P-1", "property": "relaxed structure and formation energy", "method": {"name": "r²SCAN+rVV10", "program": "dft", "known_error": "On molecular and organic crystals with hydrogen in our tests, none with a Hubbard U, it put 14 formation energies 0.1 eV per atom below their measured enthalpies, and made volumes 5% too small, on average. Its competing phases and elements may have used any of our builds. Put on one zero, their energies agreed within 0.13 meV per atom in nine of ten, but about one magnetic run in fifty ended in another state."}, "notes": ["The hull is built from a list of measured and predicted phases of these elements, in the same method. Most of those were relaxed by a learned potential and then loosely by DFT, which in a few left the potential's cell as it was.", "In our tests the cohesive energies of 22 transition metals missed by 0.4 eV per atom on average, and a compound carries its elements' errors in proportion.", "The formation energy leaves out zero-point energy, which matters with so much hydrogen, and in our tests those of compounds rich in N–H bonds lay 0.06 to 0.19 eV per atom below their measured enthalpies.", "The cohesive energy is relative to free atoms, and not to free molecules.", "An organic compound can lie far above the hull and still keep, since its bonds change only over high barriers.", "The groups are judged by their atoms' distances, and leave out bonds to metals.", "A label such as N1 counts that element's sites, in the structure's order.", "Our list of phases has no other structure of this formula, so none was compared.", "Without a U, the gap in r²SCAN+rVV10 of a compound with moments on an open d shell can be several times too narrow.", "r²SCAN+rVV10 can choose the wrong magnetic order, or give one to a crystal that really has none."], "caution": "Some of these results are doubtful; see the notes after them.", "values": {"formation_energy_eV_per_atom": -0.981, "energy_above_hull_meV_per_atom": 85, "cohesive_energy_eV_per_atom": 4.21, "band_gap_eV": 1.79, "density_g_per_cm3": 2.04, "volume_Å3_per_atom": 7.5, "magnetic_order": "ferromagnetic", "kind_of_order_is_decided_in_this_method": false, "net_moment_μB_per_formula_unit": 1.0, "covalent_groups_of_non_metals_per_formula_unit": {"C4H12N2": 1, "H2O": 1}, "dimensions_of_bonding": 0, "is_polar": false, "nearest_neighbours_Å": {"H–O": 0.97, "N–H": 1.03, "H–C": 1.09, "H–F": 1.57, "V–O": 1.62}, "neighbours": {"N1 and N2": "2 H at 1.03 to 1.05 Å (108 to 109° apart) and 2 C at 1.49 Å (C–N–C 111°)", "H1, H3, H8, H9, H11, H12, H13 and H14": "1 C at 1.09 Å", "H2, H4 and H7": "1 N at 1.04 to 1.05 Å, facing 1 F at 1.57 to 1.70 Å (N–H···F 165 to 170°)", "H5": "1 O at 0.99 Å, facing 1 O at 1.73 Å (O–H···O 175°)", "H6": "1 N at 1.03 Å, facing 1 F at 1.78 Å (N–H···F 152°)", "H10": "1 O at 0.97 Å, facing 1 F at 1.79 Å (O–H···F 163°)", "V": "2 O at 1.62 and 2.31 Å and 4 F (2 at 1.90, 1 at 1.92 and 1 at 1.96 Å) [VO₂F₄ octahedron, uneven bonds, angles 77 to 104°]", "C1, C2, C3 and C4": "2 H at 1.09 Å (109 to 110° apart), 1 N at 1.49 Å and 1 C at 1.51 Å (N–C–C 110 to 111°)", "O1": "1 V at 1.62 Å", "O2": "2 H at 0.97 and 0.99 Å (107° apart) and 1 V at 2.31 Å", "F1, F2 and F3": "1 H at 1.57 to 1.70 Å (bonded to another atom) and 1 V at 1.90 to 1.96 Å", "F4": "1 H at 1.78 Å (bonded to another atom) and 1 V at 1.90 Å"}, "lowest_mixture_of_other_formulas": [{"formula": "(NH4)2VF5", "space_group": "Pnma", "share_of_atoms": 0.395, "formation_energy_eV_per_atom": -1.581}, {"formula": "CH4", "space_group": "I-43m", "share_of_atoms": 0.149, "formation_energy_eV_per_atom": -0.258, "structure_is_from": "the Materials Project"}, {"formula": "H2O", "space_group": "R-3", "share_of_atoms": 0.148, "formation_energy_eV_per_atom": -1.067, "structure_is_from": "the Materials Project"}, {"formula": "NH4F", "space_group": "P-43m", "share_of_atoms": 0.148, "formation_energy_eV_per_atom": -0.962, "structure_is_from": "our own calculations"}, {"formula": "C", "share_of_atoms": 0.118}, {"formula": "V3O5(OH)", "space_group": "P2_1/c", "share_of_atoms": 0.041, "formation_energy_eV_per_atom": -2.485, "structure_is_by_analogy": true}], "energy_above_that_mixture_meV_per_atom": 85}, "measured": ["Measured at 125 K: a = 5.718 Å, b = 8.246 Å, c = 9.810 Å, α = 97.44°, β = 101.07° and γ = 104.34° (Aldous et al., Dalton Transactions, 2007; COD 7006088). The relaxed volume is 6.3% smaller. In the measured cell, the relaxed fractional coordinates put every atom but H within 0.15 Å of its measured place, and every H within 0.23 Å. A measured place of H is often rough, above all where it was found with X-rays, which hardly see H and put it too near the atom that it is bonded to.", "Measured: volume 8.00 Å³/atom (125 K, diffraction)."], "structure": {"cell": {"a": 5.568, "b": 8.104, "c": 9.507, "alpha": 97.62, "beta": 99.17, "gamma": 103.74}, "sites": [["N", "2i", 0.0356, 0.2242, 0.4146], ["N", "2i", 0.072, 0.7467, 0.8853], ["H", "2i", 0.0177, 0.4688, 0.3719], ["H", "2i", 0.0495, 0.3711, 0.1109], ["H", "2i", 0.0572, 0.9932, 0.8482], ["H", "2i", 0.0875, 0.8937, 0.5832], ["H", "2i", 0.0795, 0.2845, 0.7955], ["H", "2i", 0.1416, 0.2762, 0.5174], ["H", "2i", 0.1811, 0.7986, 0.9894], ["H", "2i", 0.2086, 0.1243, 0.0923], ["H", "2i", 0.2441, 0.6466, 0.5636], ["H", "2i", 0.2718, 0.3891, 0.9371], ["H", "2i", 0.3094, 0.1044, 0.3566], ["H", "2i", 0.3534, 0.6339, 0.8268], ["H", "2i", 0.3506, 0.3234, 0.3304], ["H", "2i", 0.3836, 0.852, 0.8013], ["V", "2i", 0.4439, 0.7348, 0.2549], ["C", "2i", 0.0755, 0.1331, 0.1634], ["C", "2i", 0.1132, 0.6572, 0.6356], ["C", "2i", 0.2146, 0.1981, 0.3183], ["C", "2i", 0.2527, 0.725, 0.7895], ["O", "2i", 0.1966, 0.7352, 0.3252], ["O", "2i", 0.2316, 0.2846, 0.8645], ["F", "2i", 0.2821, 0.5417, 0.0939], ["F", "2i", 0.2982, 0.0815, 0.624], ["F", "2i", 0.4019, 0.8889, 0.1219], ["F", "2i", 0.4126, 0.4133, 0.6388]], "relaxed_in": "r²SCAN+rVV10", "before_relaxation": {"source": "a measured one from the Crystallography Open Database", "space_group": "P-1", "cell": {"a": 5.718, "b": 8.246, "c": 9.81, "alpha": 97.44, "beta": 101.07, "gamma": 104.34}, "sites": [["N", "2i", 0.0405, 0.2215, 0.4114], ["N", "2i", 0.0737, 0.7472, 0.8829], ["H", "2i", 0.0059, 0.4511, 0.3715], ["H", "2i", 0.0315, 0.355, 0.1196], ["H", "2i", 0.0424, 0.9782, 0.8449], ["H", "2i", 0.064, 0.88, 0.5888], ["H", "2i", 0.109, 0.291, 0.805], ["H", "2i", 0.1294, 0.2649, 0.5006], ["H", "2i", 0.161, 0.7884, 0.9727], ["H", "2i", 0.1856, 0.1251, 0.1054], ["H", "2i", 0.2209, 0.6527, 0.5781], ["H", "2i", 0.263, 0.371, 0.932], ["H", "2i", 0.2974, 0.1148, 0.3481], ["H", "2i", 0.3362, 0.6466, 0.8205], ["H", "2i", 0.337, 0.304, 0.3258], ["H", "2i", 0.368, 0.835, 0.7974], ["V", "2i", 0.4517, 0.7304, 0.2532], ["C", "2i", 0.0702, 0.1342, 0.1648], ["C", "2i", 0.1054, 0.6616, 0.6374], ["C", "2i", 0.2127, 0.1969, 0.3178], ["C", "2i", 0.2473, 0.7264, 0.7897], ["O", "2i", 0.22, 0.7308, 0.3256], ["O", "2i", 0.2325, 0.2855, 0.8667], ["F", "2i", 0.2806, 0.5366, 0.0974], ["F", "2i", 0.2866, 0.0834, 0.6281], ["F", "2i", 0.3942, 0.8812, 0.1234], ["F", "2i", 0.3971, 0.4136, 0.6423]]}}, "notes_on_the_results": {"notes": ["DFT reaches this structure both by itself and after a learned potential has taken the relaxation's first steps. No distortion of lower symmetry was looked for, except any that an order of spins or orbitals brings, so the crystal may be unstable against one.", "The lowest orders that were compared lie within 1 meV per magnetic atom of each other, so in this method the crystal would order only below about 10 K, if at all, unless other pairs of spins couple more strongly.", "Its volume ends 6% smaller than in the measured structure from which it began. The calculation leaves out thermal and zero-point expansion.", "The strongest bonds, judged by their lengths, form separate C₄H₁₂N₂ and VO₂H₂F₄ groups, and the shortest contact between those is H–F at 1.57 Å. Between atoms other than H it is N–F at 2.60 Å.", "The formation energy is relative to N₂ molecules, H₂ molecules, bcc V, graphite, O₂ molecules and F₂ molecules.", "The NH₄F in the mixture lies 11 meV per atom below a measured form, which is in space group P6_3mc (COD 2107259).", "The relaxed crystal is itself among the listed phases, and the Materials Project or the COD lists a sample in its space group.", "The magnetic order is undecided, since the lowest states are too close to rank with confidence.", "Whether the band gap is direct is left open, since the calculated cell is nearly 2 copies of a smaller one, whose bands it folds together."]}, "run_times": {"relaxation_and_ground_state": ["The learned potential PET-OMat, first guess at the structure, which DFT may not use (54 atoms): 23 s on 4 vCPUs (AMD EPYC).", "r²SCAN+rVV10 single point, 24 runs: from 5 s (54 atoms, 24 k-points, spin-polarised, light settings) to 30 s (108 atoms, 12 k-points, spin-polarised, light settings) on 16 vCPUs, summing to 5.6 min.", "r²SCAN+rVV10 relaxation, 5 runs (54 atoms, spin-polarised): from 7 s (24 k-points, 2 steps) to 71 s (112 k-points, 2 steps) on 16 vCPUs, summing to 3.3 min.", "r²SCAN+rVV10 single point with band energies, 2 runs (54 atoms, 112 k-points, spin-polarised): 73 s (bands at 45 k-points) and 1.7 min (bands at 114 k-points) on 16 vCPUs (Intel Xeon).", "Together these used 3.2 vCPU-hours."]}}